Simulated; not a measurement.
{"formula": "PrY3V4O16", "space_group": "C222", "property": "band gap", "method": {"name": "HSE06, without phonons or spin–orbit coupling", "program": "our DFT code"}, "notes": ["Whether the gap is direct is left open, since the calculated cell is nearly 2 copies of a smaller one, whose bands it folds together.", "Real 4f levels can lie within the gap, and absorb light below it.", "The remaining notes are on the crystal's structure and ground state.", "Pr is calculated as trivalent, with its 4f electrons held in the core, so their moment and levels are left out. Its PAW file is pslibrary's, regenerated with an added f projector that was set by agreement with VASP.", "Pr's filled 4f level can really lie above the anions' bands, and narrow the gap greatly. Pr₂O₃'s measured optical gap is 3.9 eV (quoted by Boust et al., arXiv:2110.00400), while in our test HSE06 gave 5.3 with Pr's 4f shell frozen."], "structure": {"cell": {"a": 6.334, "b": 10.165, "c": 10.206}, "sites": [["Pr", "2a", 0, 0, 0], ["Y", "2c", 0.5, 0, 0.5], ["Y", "4k", 0.25, 0.25, 0.2541], ["V", "2b", 0, 0.5, 0], ["V", "2d", 0, 0, 0.5], ["V", "4k", 0.25, 0.25, 0.7419], ["O", "8l", 0.075, 0.1614, 0.8328], ["O", "8l", 0.0764, 0.3425, 0.6528], ["O", "8l", 0.1671, 0.4066, 0.0929], ["O", "8l", 0.1723, 0.0914, 0.4087]], "relaxed_in": "r²SCAN", "starting_structure": "a guess, made by putting other elements into another crystal's structure, and relaxing or resizing it with learned potentials"}, "values": {"band_gap_eV": 4.49, "gap_type": null, "least_direct_gap_eV": null}, "ground_state": {"method": "r²SCAN", "program": "our DFT code", "energy_above_hull_meV_per_atom": 6, "band_gap_eV": 3.34, "magnetic_order_without_4f_moments": "none"}, "notes_on_the_results": {"on_the_method": {"known_error": "In our tests on 35 oxides of early transition metals to which it gave over 4 eV, HSE06's gap was always wider than the measured one, mostly an edge of absorption, by 1.0 eV on average."}}, "run_times": {"this_property": ["Our DFT code, HSE06 single point with band energies (24 atoms, 18 k-points, bands at 4 k-points): 68 s on 16 vCPUs (AMD EPYC)."]}}